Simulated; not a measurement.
{"formula": "Ca2Zn6Si3", "space_group": "P-62m", "property": "plasma frequency and Fermi velocity", "method": {"name": "r²SCAN", "program": "The DFT code and BoltzTraP2 26.3.1", "known_error": "In our tests on 28 metals, its plasma frequencies missed the measured ones by 13% in the median and were mostly too high, most of all in the magnets Fe and FeSn, at 1.7 and 2.6 times the measured."}, "notes": ["BoltzTraP2 interpolated the bands from 240 irreducible k-points. The sums over the Fermi surface are at 300 K, without spin–orbit coupling. The plasma frequency is Drude's, unscreened. All electrons are taken to have one mean free path λ, which isn't calculated. Correlations that make electrons heavier are left out."], "values": {"plasma_frequency_eV": 3.16, "rms_fermi_velocity_1e5_m_per_s": 5.96, "resistivity_times_mean_free_path_1e-16_ohm_m2": 31.0, "lowest_plasma_frequency_eV": 2.29, "highest_plasma_frequency_eV": 4.41, "resistivity_times_mean_free_path_along_best_axis_1e-16_ohm_m2": 16.7, "resistivity_times_mean_free_path_along_worst_axis_1e-16_ohm_m2": 54.1}, "structure": {"cell": {"a": 7.458, "c": 4.103}, "sites": [["Ca", "2c", "1/3", "2/3", 0], ["Zn", "3f", 0.1919, 0, 0], ["Zn", "3g", 0.6963, 0, 0.5], ["Si", "3g", 0.3642, 0, 0.5]], "relaxed_in": "r²SCAN", "starting_structure": "a calculated one, made by putting other elements into a structure from the Materials Project or the Crystallography Open Database and relaxing it with the learned potential PET-OMat"}, "ground_state": {"method": "r²SCAN", "program": "dft", "energy_above_hull_meV_per_atom": 6, "magnetic_order": "none"}, "notes_on_the_results": {"notes": ["The plasma frequency is 2.29 eV in the ab plane and 4.41 along c, with a root mean square of 3.16. On their own k-mesh, these sums have 0.19 states per eV and atom at the Fermi level.", "The resistivity times λ is 54.1 × 10⁻¹⁶ Ω m² in the ab plane and 16.7 along c, with a harmonic mean of 31.0."]}, "run_times": {"this_property": ["r²SCAN single point with band energies (11 atoms, 270 k-points, bands at 48 k-points): 24 s on 4 vCPUs (AMD EPYC).", "r²SCAN single point with band energies, 4 runs (11 atoms, 270 k-points): from 13 s (bands at 108 k-points) to 21 s (bands at 320 k-points) on 16 vCPUs (AMD EPYC), summing to 67 s.", "BoltzTraP2, band interpolation and Boltzmann transport, 3 runs (11 atoms): from 3 s (5 bands, 240 irreducible k-points) to 4 s (5 bands, 108 irreducible k-points) on 4 vCPUs (AMD EPYC), summing to 11 s.", "Together these used 20 vCPU-minutes."]}}